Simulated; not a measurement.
{"formula": "Al2SiO5", "space_group": "Pnma", "property": "point defect", "of": {"defect": "O vacancy", "site": ["O", "4c", 0.0017, 0.25, 0.5231]}, "method": {"name": "HSE06 supercell at one k-point, with the atoms held where r²SCAN left them after a search in PBEsol, and corrected for its size", "program": "VASP 6.6.1, with our DFT code for the band gap and the permittivities, and pydefect 0.10.1 for the correction", "known_error": "Seven anion vacancies' levels were 0.5 eV from measured ones on average."}, "notes": ["Only the nearest neighbours are listed, so longer bonds may be left out.", "The remaining notes are on the crystal's structure and ground state.", "The gap in r²SCAN is typically 20 to 30% too narrow, by our tests."], "caution": "Some of these results are doubtful; see the notes after them.", "values": {"host_band_gap_eV": 7.07, "stable_charges": [2, 0], "further_charges_may_be_stable": true, "transition_levels": [{"charges": "+2/0", "above_valence_band_eV": 3.76, "below_conduction_band_eV": 3.31}]}, "structure": {"cell": {"a": 7.68, "b": 5.767, "c": 7.499}, "sites": [["Al", "4a", 0, 0, 0], ["Al", "4c", 0.1549, 0.25, 0.3575], ["Si", "4c", 0.3403, 0.25, 0.8464], ["O", "4c", 0.0017, 0.25, 0.5231], ["O", "4c", 0.0665, 0.25, 0.1431], ["O", "4c", 0.4091, 0.25, 0.6399], ["O", "8d", 0.2227, 0.0143, 0.8742]], "relaxed_in": "r²SCAN", "starting_structure": "a measured one from the Crystallography Open Database"}, "ground_state": {"method": "r²SCAN", "program": "our DFT code", "energy_above_hull_meV_per_atom": 0, "magnetic_order": "none"}, "notes_on_the_results": {"notes": ["Charges from +2 to 0 were calculated, in a supercell of 64 atoms whose images lie 9.5 Å apart. There, at one mean-value k-point, away from Γ, VASP relaxed ten defect structures with PBEsol, and then, with r²SCAN, the best at each charge that the defect held. A relaxation stops, often at its first step in the second functional, once it is predicted to gain under 4 meV more in the first or 8 meV in the second, and that gain is counted. One that runs out of steps may have up to 50 meV left. The size correction (after Kumagai and Oba) uses a static permittivity of 6.5 to 7.5 by axis. Of three sites it is on the one that is lowest at a charge of +2, by 1.12 and 3.84 eV in PBEsol. Its other charges were started only there, and on another site its levels may differ. Of the four sites that O has, only three were calculated.", "VASP then ran HSE06 on three of the defect's structures and on the perfect cell, with the atoms held. Those are the states that were stable in r²SCAN or might become so, and the hybrid hasn't tested any other charge. The valence-band top is the perfect cell's highest level, moved by r²SCAN's step from its k-point to the true top, and the gap of 7.1 eV is HSE06's by our DFT code.", "As the Fermi level rises through the gap, the defect's charge goes from +2 to 0. (+2/0) lies 3.76 eV above the valence-band top and 3.31 eV below the conduction-band bottom. It takes more than one electron at once (negative U), and there the charge +1 lies 0.71 eV higher. No negative state was found to be stable in the gap.", "Counting from the valence-band top, the study from r²SCAN's energies, in the same gap, has (+2/0) at 3.73 eV.", "At a charge of +2, one Si atom nearby moves 1.2 Å away from the site, and then has 4 O at 1.61 to 1.76 Å. At a charge of 0, its nearest Si (at first 1.58 Å away) moves about 0.3 Å inwards, and its nearest Al (at first 1.71 Å away) moves about 0.3 Å inwards.", "No run was made at a negative charge, since the search stops where PBEsol shows no level of the defect's own for more electrons, so such a state isn't ruled out.", "HSE06 often makes so wide a gap too narrow, by a few tenths of an eV or, in the widest, by over 2 eV, so levels may lie further from one edge or both than is given, and one just inside the true gap may be missed.", "Another form of this crystal is 5 meV per atom lower, so this one may be unstable to a distortion that this supercell can't hold."]}, "run_times": {"this_property": ["Our DFT code, r²SCAN single point (32 atoms, 36 k-points): 11 s on 4 vCPUs (AMD EPYC).", "Our DFT code, HSE06 single point with band energies (32 atoms, 16 k-points, bands at 2 k-points): 62 s on 16 vCPUs (AMD EPYC).", "Our DFT code, r²SCAN single point with band energies (32 atoms, 54 k-points, bands at 4 k-points): 15 s on 4 vCPUs (AMD EPYC).", "Our DFT code, r²SCAN DFPT Γ-point phonons, permittivity and Born charges with their ground state (32 atoms, 36 k-points, further k-points of its own for the field's response): 47 s on 16 vCPUs (AMD EPYC).", "pydefect, finite-size charge corrections, 10 runs: 1 to 2 s each on 4 vCPUs, summing to 19 s.", "Its runs, timed or not, include those on the perfect crystal, and the semilocal search for the defect's structures."]}}